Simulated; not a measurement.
{"formula": "SrNiSn2", "space_group": "R-3m", "property": "Bader charges", "method": {"name": "r²SCAN, with Bader's analysis of the density", "program": "our DFT code", "known_error": "In our tests on over 100 crystals, our DFT code's and VASP's mean charges of an element differed by 0.01 e in the median, and by about 0.3 e at most, in perchlorates, where our DFT code's match a calculation with all the electrons."}, "notes": ["A Bader charge is not an oxidation state: in a salt it's usually smaller, and in an alloy it also counts how the atoms share the space.", "Our own script averages the atoms' charges, and gives any maximum of the density on a bond between two like atoms of a non-metal or metalloid to those atoms.", "Electrons between the atoms, as in an electride, count as an atom's unless the density has a maximum there.", "The values leave out spin–orbit coupling."], "structure": {"cell": {"a": 4.326, "c": 18.583}, "sites": [["Sr", "3a", 0, 0, 0], ["Ni", "3b", 0, 0, 0.5], ["Sn", "6c", 0, 0, 0.2135]], "relaxed_in": "r²SCAN", "starting_structure": "a calculated one from the Alexandria database"}, "values": {"mean_charges_e": {"Sr": 1.35, "Ni": -0.53, "Sn": -0.41}, "mean_basin_volumes_Å3": {"Sr": 21.1, "Ni": 18.2, "Sn": 30.6}}, "ground_state": {"method": "r²SCAN", "program": "our DFT code", "energy_above_hull_meV_per_atom": 46, "magnetic_order": "none"}, "notes_on_the_results": {"notes": ["The remaining notes are on the crystal's structure and ground state.", "The crystal lies 46 meV per atom above another structure of this formula, one from the Materials Project in space group Cmcm."]}, "run_times": {"this_property": ["Our DFT code, r²SCAN single point with Bader charges (4 atoms, 2,560 k-points): 17 s on 4 vCPUs (AMD EPYC)."]}}